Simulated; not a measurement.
{"formula": "YbPO4", "space_group": "I4_1/amd", "property": "a calculation that gave no result", "of": "the optical frequencies, with the atoms that move in each", "method": {"name": "lattice dynamics at Γ, starting from the crystal as relaxed in r²SCAN+D3", "program": "our DFT code", "in_general": "The harmonic frequencies at the zone centre of the primitive cell are calculated in the ground state's own method and magnetic order, for a metal or an insulator. They leave out the longitudinal shift, anharmonicity and the rest of the zone, so they can't show that a crystal is stable. Against 15 or more crystals' measurements, r²SCAN's and HSE06's highest frequency was typically 2 or 3% off, more if soft. Our DFT code gives the force constants, or VASP the forces on displaced atoms, from which our own scripts take them. The scripts impose the crystal's symmetry and the acoustic sum rule, and find the modes."}, "notes": ["Its times may leave out other runs that it had begun."], "structure": {"origin_choice": 2, "cell": {"a": 6.802, "c": 5.957}, "sites": [["Yb", "4a", 0, 0.75, 0.125], ["P", "4b", 0, 0.25, 0.375], ["O", "16h", 0, 0.0736, 0.2134]], "relaxed_in": "r²SCAN+D3", "starting_structure": "a measured one from the Crystallography Open Database"}, "notes_on_the_results": {"notes": ["The electrons, or their response, did not reach self-consistency."]}, "run_times": {"this_calculation": ["Our DFT code, r²SCAN+D3 finite-difference Γ-point phonons with their ground state, with its SCF unconverged, 2 runs (12 atoms, 192 k-points, spin-polarised): 3.1 to 7.4 min each on 16 vCPUs."]}}